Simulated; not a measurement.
{"formula": "Hf2O(PO4)2", "space_group": "C2/m", "property": "band gap under pressure", "method": {"name": "r²SCAN, from cells of slightly less and more volume with the shape and atoms relaxed, at 0 K", "program": "dft", "known_error": "In our tests of r²SCAN on nine mostly stiff crystals without moments, the gap's dE/d ln V was on average 1.0 eV from the measured one and its dE/dP 7 meV per GPa, though a soft crystal's error per GPa can be many times that."}, "notes": ["The slopes leave out spin–orbit coupling, which can change them.", "The remaining notes are on the crystal's structure and ground state.", "The gap in r²SCAN is typically 20 to 30% too narrow, by our tests."], "caution": "Some of these results are doubtful; see the notes after them.", "structure": {"cell": {"a": 13.692, "b": 6.59, "c": 10.075, "beta": 131.69}, "sites": [["Hf", "4i", 0.0571, 0, 0.4028], ["Hf", "4i", 0.3158, 0, 0.8649], ["P", "4i", 0.1698, 0, 0.0427], ["P", "4i", 0.4075, 0, 0.6639], ["O", "4i", 0.0327, 0, 0.8566], ["O", "4i", 0.1142, 0, 0.6565], ["O", "4i", 0.2667, 0, 0.5963], ["O", "4i", 0.2732, 0, 0.025], ["O", "4i", 0.4847, 0, 0.8668], ["O", "8j", 0.0696, 0.3108, 0.3965], ["O", "8j", 0.1849, 0.1899, 0.1422]], "relaxed_in": "r²SCAN", "starting_structure": "a calculated one from the Materials Project"}, "values": {"gap_slope_with_pressure_meV_per_GPa": 26.1, "gap_slope_with_log_volume_eV": -1.84, "least_direct_gap_slope_with_log_volume_eV": -0.83, "hydrostatic_bulk_modulus_GPa": 70.5}, "ground_state": {"method": "r²SCAN", "program": "dft", "energy_above_hull_meV_per_atom": 0, "band_gap_eV": 5.58, "band_gap_with_spin_orbit_eV": 5.55, "magnetic_order": "none"}, "notes_on_the_results": {"notes": ["With 2% less and more volume (steps of 0.02 in ln V), and the shape and atoms relaxed, the pressure changes by +1.41 and −1.41 GPa, which is a bulk modulus of 70.5 GPa. Each 1% of volume changes a by 0.49%, b by −0.01% and c by 0.74%, and the angles too.", "The r²SCAN gap changes by +34 meV when squeezed and by −39 meV when stretched, so dE/d ln V is −1.84 eV and dE/dP is 26.1 meV per GPa.", "The least direct gap changes by +13 meV when squeezed and by −20 meV when stretched, so its dE/d ln V is −0.83 eV and its dE/dP is 11.8 meV per GPa.", "A slope of under 1 eV in the volume is within the method's error, so even its sign is unsure."]}, "run_times": {"this_property": ["r²SCAN relaxation in a fixed cell, 7 runs (26 atoms, 108 k-points): from 23 s (4 steps) to 48 s (6 steps) on 16 vCPUs (AMD EPYC), summing to 3.9 min.", "r²SCAN single point with band energies, 3 runs (26 atoms, 36 k-points): from 11 s (bands at 47 k-points) to 13 s (bands at 52 k-points) on 16 vCPUs (AMD EPYC), summing to 36 s.", "Together these used 72 vCPU-minutes."]}}